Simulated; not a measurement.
{"formula": "K4La3PuO8", "space_group": "R-3m", "property": "magnetic ground state among collinear orders", "method": {"name": "r²SCAN", "program": "dft", "known_error": "On compounds of Ce, Yb and the actinides in our tests, it told rightly whether a magnet has a net moment or is an antiferromagnet in 29 of 41, and gave moments to 30 of 43 that have no magnetic order."}, "notes": ["The moments are spins alone, and a site's is that within a sphere whose radius is about 0.4 of its atom's shortest bond.", "The values with spin–orbit coupling rest on a further run, with no atom moved and the spins started along c. All the others leave it out. A small change in an actinide's spin doesn't show that the coupling matters little.", "A partly filled 5f shell has several states in r²SCAN, and a calculation can end in one that is up to 0.1 eV per atom above the lowest, with another gap and another ranking of the magnetic orders.", "The moments on plutonium are the spins alone, without the orbital moment, which opposes the spin and is usually as large or larger. The real moments on plutonium, and their order, may be quite different, or they may vanish. With five 5f electrons plutonium's real moment is about 1 μB at most, and with six it is zero, so a larger spin here doesn't mean a larger real moment.", "r²SCAN puts the filled 5f levels of plutonium too high and the empty ones too low, so the real gap may be much wider than r²SCAN's, as it was by 1.5 to 2 eV in our tests of three dioxides.", "With spin–orbit coupling a gap in r²SCAN is usually too narrow, so it needn't be nearer the real one than the gap without."], "caution": "Some of these results are doubtful; see the notes after them.", "structure": {"cell": {"a": 7.373, "c": 18.639}, "sites": [["K", "3a", 0, 0, 0], ["K", "9e", 0.5, 0, 0], ["La", "9d", 0.5, 0, 0.5], ["Pu", "3b", 0, 0, 0.5], ["O", "6c", 0, 0, 0.2311], ["O", "18h", 0.1634, 0.8366, 0.5641]], "relaxed_in": "r²SCAN", "starting_structure": "a calculated one from the Alexandria database"}, "values": {"magnetic_order": "ferromagnetic", "kind_of_order_is_decided_in_this_method": false, "net_moment_μB_per_formula_unit": 5.0, "magnetisation_T": 0.2, "site_moments_μB": {"Pu": 4.4}, "with_spin_orbit": {"sizes_of_spin_moments_μB": {"Pu": 4.23}, "net_spin_moment_μB_per_formula_unit": 4.85}, "without_it_on_the_same_k_points": {"sizes_of_spin_moments_μB": {"Pu": 4.4}, "net_spin_moment_μB_per_formula_unit": 5.0}, "list_of_orders_from_another_structure_or_filling": [{"order": "parallel spins", "energy_meV_per_magnetic_atom": 0}, {"order": "spins opposed in none of the Pu–Pu pairs at 7.37 Å and all at 7.53 Å", "energy_meV_per_magnetic_atom": 0.0}, {"order": "spins opposed in 2/3 of the Pu–Pu pairs at 7.37 Å and 1/3 at 7.53 Å", "energy_meV_per_magnetic_atom": 0.2}, {"order": "spins opposed in 2/3 of the Pu–Pu pairs at 7.37 Å and 2/3 at 7.53 Å", "energy_meV_per_magnetic_atom": 0.3}]}, "ground_state": {"method": "r²SCAN", "program": "dft", "energy_above_hull_meV_per_atom": 2}, "notes_on_the_results": {"notes": ["By their coarse meshes of k-points, the list's energies can be several meV off.", "The runs in the list of orders had another structure, spin state or filling of the orbitals than the ground state, so their energies don't measure the coupling of its spins.", "The magnetic order is undecided, since the lowest states are too close to rank with confidence. One of them has opposed spins and no net moment, and the values are for another. The spins lie 7.4 Å or more apart and hardly couple, so they would be paramagnetic at all but the lowest temperatures.", "This is the lowest state found from ten collinear starts. The list's distances and energies, per Pu, are from rougher runs with fewer k-points, on one structure close to the final one. With the two compared states relaxed and with the full k-points, the best other state lies 0.1 meV per Pu higher. In the rougher runs, an opposed order at +0.2 meV per Pu has a gap in r²SCAN that is 0.08 eV wider than parallel spins'.", "Parallel spins gain 269 meV per Pu on leaving the crystal's symmetry, under which the electrons share a degenerate level's orbitals equally. That comes from filling some of those orbitals rather than others, together with the distortion, and mostly from the filling if the atoms hardly move.", "Spin–orbit coupling, which the search of orders leaves out, splits an f shell's levels by itself, so the real crystal may gain nothing by distorting."]}}